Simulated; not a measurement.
{"formula": "MnP2S6", "space_group": "C2", "property": "lattice thermal conductivity", "of": {"temperature_K": 600}, "method": {"name": "the phonons' Boltzmann equation with three-phonon, four-phonon and isotope scattering but none by spins, and wave-like tunnelling between branches, on forces from r²SCAN+rVV10", "program": "The DFT code, phono3py 4.13 and FourPhonon 1.3, with our own scripts for the force constants", "known_error": "In our test of r²SCAN+rVV10 near 300 K on 14 crystals of layers or chains, and none of molecules, it was typically a factor of 1.4 from the measured value, and mostly too high. None of those was a metal or a magnet, or held hydrogen."}, "notes": ["The crystal is taken as perfectly ordered, and any mixing of its elements on one kind of site, as in a solid solution, would usually lower the conductivity, and greatly if their masses differ widely.", "The conductivity is a mean over directions, for the perfect lattice as it is at 0 K, whether or not that survives to this temperature.", "Across weak bonds the value is the least sure: in three layered crystals, other random supercells moved it by 11 to 24%, and the ratio of the best direction to the worst by up to 37%.", "The forces are those of the antiferromagnetic state that was calculated, at 0 K. Heat that the spins carry is left out, and so is their scattering of phonons. That scattering would lower the lattice's part, above all where the spins are disordered. In our test at 300 K, MnF₂, MnO and MnTe, and NiO and Fe₂O₃ with a U, came out at 0.7 to 1.4 times their measured conductivities, but Cr₂O₃ at 3.4 times.", "The strongest bonds set the cubic forces' share, which says little of a loosely held atom.", "The carriers' medians are weighted by the heat that each mode carries, and that of the free path needn't be the product of the other two. These medians follow whichever modes still carry the heat, so more scattering can raise them.", "The carriers' speed along a direction is only its part that way, and the figures that name no direction are of the mean.", "Branches are counted from the lowest at each wavevector.", "The phonons' mesh has 990 wavevectors, and a listed mode's share of the heat is that of all its equivalent wavevectors together. The modes nearest Γ also stand for the longer waves that the mesh misses, so their shares, and those of the lowest frequencies, depend on the mesh.", "Tunnelling between branches is in the conductivity, and is left out of the shares of the heat and of the medians.", "An element's sites are numbered in the order in which the structure lists them.", "The heat capacity and the diffusivity too are the vibrations' alone.", "Wavevectors q are in the reciprocal axes of the conventional cell.", "The remaining notes are on the crystal's structure and ground state.", "Without a U, the gap in r²SCAN+rVV10 of a compound with moments on an open d shell can be several times too narrow.", "r²SCAN+rVV10 can choose the wrong magnetic order, or give one to a crystal that really has none."], "caution": "Some of these results are doubtful; see the notes after them.", "values": {"conductivity_W_per_m_K": 4.7, "conductivity_by_axis_W_per_m_K": {"a": 6.7, "b": 6.4, "c": 1.6}, "principal_conductivities_W_per_m_K": [1.1, 6.4, 6.7], "isotopically_pure_conductivity_W_per_m_K": 4.7, "conductivity_in_100_nm_grains_W_per_m_K": 3.3, "conductivity_by_axis_within_one_100_nm_grain_W_per_m_K": {"a": 4.6, "b": 4.5, "c": 1.1}, "frequency_below_which_heat_is_carried_in_100_nm_grains_cm-1": {"50%": 67, "90%": 133}, "percent_of_heat_by_the_lowest_three_branches_in_100_nm_grains": 84, "lattice_thermal_diffusivity_mm2_per_s": 2.5, "isochoric_heat_capacity_MJ_per_m3_K": 1.89, "heat_carriers": {"median_free_path_nm": 34, "median_speed_km_per_s": 3.1, "median_lifetime_ps": 9.4, "percent_of_heat_capacity_that_carries_half_the_heat": 1.3}, "heat_carriers_along_the_best_direction": {"median_speed_km_per_s": 2.9, "median_lifetime_ps": 8.9, "percent_of_heat_capacity_that_carries_half_the_heat": 0.77}, "heat_carriers_along_the_worst_direction": {"median_speed_km_per_s": 1.9, "median_lifetime_ps": 17, "percent_of_heat_capacity_that_carries_half_the_heat": 0.17}, "frequency_below_which_heat_is_carried_cm-1": {"50%": 55, "90%": 121}, "percent_of_heat_by_frequency_cm-1": {"0 to 20": 3, "20 to 40": 27, "40 to 60": 25, "60 to 80": 18, "80 to 100": 9, "100 to 120": 8, "120 to 140": 4, "140 to 160": 1, "160 to 180": 2, "over 180": 3}, "percent_of_heat_by_branch": {"1": 19, "2": 30, "3": 40, "4": 3, "5": 1, "6": 1, "7 to 27": 6}, "modes_that_carry_the_most_heat": [{"branch": 3, "at": "q = (0, 1/5, 1/9)", "equivalent_wavevectors": 4, "frequency_cm-1": 39, "speed_km_per_s": 5.5, "lifetime_ps": 22, "percent_of_heat": 2.2}, {"branch": 3, "at": "q = (1/11, 0, 0)", "equivalent_wavevectors": 2, "frequency_cm-1": 30, "speed_km_per_s": 5.6, "lifetime_ps": 41, "percent_of_heat": 2.0}, {"branch": 3, "at": "q = (1/11, 0, −1/9)", "equivalent_wavevectors": 2, "frequency_cm-1": 31, "speed_km_per_s": 5.5, "lifetime_ps": 38, "percent_of_heat": 1.9}, {"branch": 3, "at": "q = (0, 1/5, 0)", "equivalent_wavevectors": 2, "frequency_cm-1": 38, "speed_km_per_s": 5.7, "lifetime_ps": 27, "percent_of_heat": 1.9}, {"branch": 3, "at": "q = (1/11, 1/5, 0)", "equivalent_wavevectors": 4, "frequency_cm-1": 47, "speed_km_per_s": 5.4, "lifetime_ps": 19, "percent_of_heat": 1.8}, {"branch": 3, "at": "q = (1/11, 1/5, −1/9)", "equivalent_wavevectors": 4, "frequency_cm-1": 48, "speed_km_per_s": 5.3, "lifetime_ps": 17, "percent_of_heat": 1.5}, {"branch": 2, "at": "q = (1/11, 0, 0)", "equivalent_wavevectors": 2, "frequency_cm-1": 18, "speed_km_per_s": 3.5, "lifetime_ps": 71, "percent_of_heat": 1.4}, {"branch": 3, "at": "q = (1/11, 1/5, 1/9)", "equivalent_wavevectors": 4, "frequency_cm-1": 49, "speed_km_per_s": 5.2, "lifetime_ps": 17, "percent_of_heat": 1.2}], "heat_capacity_weighted_anharmonic_linewidth_percent_of_frequency": 1.8, "cubic_forces_at_classical_thermal_displacements_percent_of_harmonic": 23, "four_phonon_percent_of_heat_carrying_phonons_scattering": 10, "tunnelling_percent_of_conductivity": 3}, "structure": {"cell": {"a": 5.838, "b": 10.119, "c": 6.648, "beta": 106.48}, "sites": [["Mn", "2a", 0, 0, 0], ["P", "4c", 0.0549, 0.6671, 0.1684], ["S", "4c", 0.2249, 0.8428, 0.247], ["S", "4c", 0.231, 0.0057, 0.7564], ["S", "4c", 0.2418, 0.1523, 0.2439]], "relaxed_in": "r²SCAN+rVV10", "starting_structure": "a calculated one from the Alexandria database"}, "ground_state": {"method": "r²SCAN+rVV10", "program": "dft", "energy_above_hull_meV_per_atom": 40, "magnetic_order": "antiferromagnetic", "kind_of_order_is_decided_in_this_method": false}, "notes_on_the_results": {"notes": ["The force constants were fitted to the forces in 78 randomly displaced supercells, without the long-range forces of Born charges, which couldn't be calculated.", "The direction of the lowest principal value lies 1° from the normal to a and b.", "The conductivity would be 12% higher without four-phonon scattering, and 3% lower in the relaxation-time approximation.", "Our own correction for the longest sound waves, which phono3py's mesh samples poorly, gives 10% of the conductivity.", "The grains' walls are taken to scatter every phonon. The conductivity in grains includes 0.13 W/(m K) of tunnelling, which was calculated again with the walls' scattering added to the modes' widths. The values by axis within one grain include tunnelling.", "By the fitted force constants, the lowest optical mode at Γ is 107 cm⁻¹, with 93% of its kinetic energy on S (45% on S2 and 39% on S3); and the lowest mode of the waves that double the cell, at q = (0, 0, 1/2), is 26 cm⁻¹, moving the atoms mostly along b, with 62% of its kinetic energy on S (21% on S2 and 21% on S3), 20% on P and 18% on Mn. Under 40 cm⁻¹ the fit can be off by tens of cm⁻¹, and can hide a weak instability. A mode can be low because its atoms are heavy, so these shares needn't show which atom is held most loosely.", "A separate calculation of its harmonic spectrum, by frozen waves, found no imaginary mode at its own wavevectors.", "The remaining notes are on the crystal's structure and ground state.", "The magnetic order is undecided, since the lowest states are too close to rank with confidence.", "The gap depends on the order: in r²SCAN+rVV10 and on the same k-points, another state, with a net moment of 3.0 μB per formula unit, has a gap that is 0.14 eV narrower."]}, "run_times": {"this_property": ["Drawing of randomly displaced supercells: 2 s on 4 vCPUs (Intel Xeon).", "r²SCAN+rVV10 single point, 82 runs (spin-polarised): from 16 s (54 atoms, 2×2×2 k-mesh) to 55 s (90 atoms, 2×2×2 k-mesh) on 16 vCPUs (AMD EPYC), summing to 39 min.", "PBEsol+U single point, 12 runs (18 atoms, spin-polarised): from 9 s (16 k-points, light settings) to 23 s (30 k-points) on 4 vCPUs (AMD EPYC), summing to 3.0 min.", "PBEsol+U single point (18 atoms, 128 k-points, spin-polarised): 15 s on 16 vCPUs (AMD EPYC).", "PBEsol+U search for the lowest filling of the orbitals, 2 runs (18 atoms, 9 k-points, spin-polarised, light settings): 7 to 20 s each on 4 vCPUs (AMD EPYC).", "PBEsol+U relaxation, 2 runs (18 atoms, spin-polarised): 23 s (120 k-points, 2 steps) and 26 s (50 k-points, 11 steps) on 16 vCPUs (AMD EPYC).", "PBEsol+U single point with band energies, 3 runs (18 atoms, 120 k-points, spin-polarised): from 21 s (bands at 34 k-points) to 34 s (bands at 122 k-points) on 16 vCPUs (AMD EPYC), summing to 79 s.", "phono3py and FourPhonon, phonon Boltzmann transport with three-phonon scattering and randomly sampled four-phonon processes, after a fit of force constants to given forces (9 atoms, 990 three-phonon q-points): 8.0 min on 16 vCPUs (Intel Xeon).", "Together these used 13 vCPU-hours."]}}